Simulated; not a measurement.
{"formula": "NaAu3HfTe4", "space_group": "P-43m", "property": "effective masses", "method": {"name": "r²SCAN+rVV10 without spin–orbit coupling or phonons, as the bare bands' conductivity masses, averaged over each edge's carriers at 300 K", "program": "The DFT code and BoltzTraP2 26.3.1", "known_error": "In our tests against HSE06 with spin–orbit coupling, r²SCAN's mean masses were 8% off for the electrons of 12 semiconductors and 13% off for the holes of nine, which were mostly too light."}, "notes": ["The distance to the next band is the least at one k-point, among the states within 0.1 eV of the edge.", "Spin–orbit coupling on its heavy atoms can change the masses markedly.", "Spin–orbit coupling splits a degenerate valence top, and in our tests on nine cubic crystals made the holes' density-of-states mass 1.8 times lighter.", "The remaining notes are on the crystal's structure and ground state.", "Without spin–orbit coupling, a narrow gap in r²SCAN+rVV10 of a compound of Sb, Te, Hg or Tl can be too wide as well as too narrow."], "values": {"electron_mass_mₑ": 0.16, "electron_density_of_states_mass_mₑ": 0.15, "effective_density_of_conduction_states_at_300_K_per_cm3": 1.5e+18, "conduction_bottom_at": "Γ", "distance_to_the_next_conduction_band_eV": 1.01, "hole_mass_mₑ": 0.49, "hole_density_of_states_mass_mₑ": 1.0, "effective_density_of_valence_states_at_300_K_per_cm3": 2.6e+19, "valence_top_at": "R", "distance_to_the_next_valence_band_eV": 0.0}, "structure": {"cell": {"a": 6.491}, "sites": [["Na", "1a", 0, 0, 0], ["Au", "3c", 0, 0.5, 0.5], ["Hf", "1b", 0.5, 0.5, 0.5], ["Te", "4e", 0.2577, 0.2577, 0.2577]], "relaxed_in": "r²SCAN+rVV10", "starting_structure": "a calculated one from the Open Quantum Materials Database"}, "ground_state": {"method": "r²SCAN+rVV10", "program": "dft", "energy_above_hull_meV_per_atom": 103, "magnetic_order": "none"}, "notes_on_the_results": {"notes": ["Three bands meet at the valence top, to within 5 meV."]}, "run_times": {"this_property": ["r²SCAN+rVV10 single point with band energies, 2 runs (9 atoms, 5×5×5 k-mesh): 25 s (bands at 19 k-points) and 36 s (bands at 52 k-points) on 4 vCPUs (Intel Xeon).", "r²SCAN+rVV10 single point with band energies, 4 runs (9 atoms, 5×5×5 k-mesh): from 9 s (bands at 79 k-points) to 34 s (bands at 320 k-points) on 16 vCPUs, summing to 1.7 min.", "BoltzTraP2, band interpolation and Boltzmann transport (9 atoms, 4 bands, 234 irreducible k-points): 8 s on 4 vCPUs (AMD EPYC).", "Together these used 31 vCPU-minutes."]}}